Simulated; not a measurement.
{"formula": "Nb6RuIr5", "space_group": "C2/m", "property": "Mössbauer parameters", "of": {"nucleus": "193Ir"}, "method": {"name": "r²SCAN", "program": "dft", "known_error": "These runs use's own PAW data, which differ from the ground state's."}, "notes": ["Spin–orbit coupling is left out, which can move the gradients at and beside Ir. In our tests it moved some heavy elements' by next to nothing, and Bi's in Bi₂Se₃ by over half.", "Where the asymmetry is near 1, the signs and Vzz's axis say little."], "caution": "Some of these results are doubtful; see the notes after them.", "structure": {"cell": {"a": 13.812, "b": 5.758, "c": 4.787, "beta": 93.36}, "sites": [["Nb", "4g", 0, 0.2491, 0], ["Nb", "8j", 0.166, 0.2495, 0.6623], ["Ru", "2c", 0, 0, 0.5], ["Ir", "2d", 0, 0.5, 0.5], ["Ir", "4i", 0.1678, 0, 0.1628], ["Ir", "4i", 0.3337, 0, 0.835]], "relaxed_in": "r²SCAN", "starting_structure": "a calculated one from the Alexandria database"}, "values": {"sites": {"Ir1": {"isomer_shift_mm_per_s": 1.29, "quadrupole_splitting_mm_per_s": 1.69, "Vzz_1e21_V_per_m2": 9.94, "asymmetry": 0.81, "Vzz_axis": "at 49° to its shortest bond (to Nb)"}, "Ir2": {"isomer_shift_mm_per_s": 1.19, "quadrupole_splitting_mm_per_s": 1.45, "Vzz_1e21_V_per_m2": 8.79, "asymmetry": 0.66, "Vzz_axis": "at 47° to its shortest bond (to Nb)"}, "Ir3": {"isomer_shift_mm_per_s": 1.13, "quadrupole_splitting_mm_per_s": 1.07, "Vzz_1e21_V_per_m2": 6.87, "asymmetry": 0.28, "Vzz_axis": "at 46° to its shortest bond (to Nb)"}}, "mean_isomer_shift_mm_per_s": 1.19}, "ground_state": {"method": "r²SCAN", "program": "dft", "energy_above_hull_meV_per_atom": 47, "magnetic_order": "none"}, "notes_on_the_results": {"notes": ["The parameters are for atoms at rest. Velocities are for the γ ray of 73 keV. The splitting has the sign of eQVzz, for the ground level's tabulated quadrupole moment Q of +751 mb (Stone, IAEA, INDC(NDS)-0833, 2021). A site's number counts its element's sites in the structure's order.", "At Ir1, a coarser mesh of k-points changes the quadrupole splitting by 0.14 mm/s.", "At Ir2, a coarser mesh of k-points changes the quadrupole splitting by 0.15 mm/s.", "At Ir3, a coarser mesh of k-points changes the quadrupole splitting by 0.15 mm/s.", "By Löwdin's projections in the DFT code, Ir1's d orbitals hold 7.91 electrons, and dxy + dx²−y² − (dxz + dyz)/2 − dz² is 0.00, with z along the axis of Vzz; Ir2's d orbitals hold 7.91 electrons, and dxy + dx²−y² − (dxz + dyz)/2 − dz² is −0.01, with z along the axis of Vzz; Ir3's d orbitals hold 7.91 electrons, and dxy + dx²−y² − (dxz + dyz)/2 − dz² is −0.01, with z along the axis of Vzz. These counts move charge from anions to cations, so they compare only between sites with like neighbours, and to about 0.03 electron. A positive imbalance makes Vzz more positive, but uneven p orbitals, which aren't counted, often outweigh it.", "The isomer shift is against Ir metal, from the density at the nucleus by a straight line that is fitted to the measured shifts of 7 sites. So few sites make the known error itself unsure, and five of them are complex ions, which we calculated in salts of our own choice."]}, "run_times": {"this_property": ["r²SCAN single point with electric field gradients (12 atoms, 1,008 k-points): 66 s on 16 vCPUs (Intel Xeon).", "r²SCAN single point with electric field gradients on a coarser k-mesh as a check (12 atoms, 480 k-points): 78 s on 4 vCPUs (Intel Xeon).", "r²SCAN single point (12 atoms, 480 k-points): 21 s on 16 vCPUs (AMD EPYC).", "Together these used 28 vCPU-minutes."]}}